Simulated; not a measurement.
{"material": "amorphous SiO₂/largely crystalline HfO₂ with an oxide layer of 50% Gd and 50% Y", "family": "dipole layers between amorphous silica and largely crystalline hafnia", "design": {"dopant": "Y", "codopant": "Gd", "share": 50}, "added_cations_1e14_per_cm2": {"Gd": 3.63, "Y": 3.63}, "method": "Learned potentials made this structure. NEP89 quenched the two films, and PET-MAD relaxed them, and then, with every mass set to 25 u, melted the middle of the stack at 5000 K, held it at 3200 K for 4.5 ps, cooled it to 1400 K in 9 ps and then to 100 K, and relaxed it. r²SCAN in VASP at 420 eV (PAW, Γ point, dipole correction) then relaxed it for up to 12 steps, towards 0.12 eV/Å. Atoms tagged 0 stayed where the potentials put them, and those tagged 2 moved as one body. A threshold shift is the vacuum step of a blank, which is the same stack with a layer of HfO₂, less this stack's. The learned potential is poor for open 4f shells, so it melted Y in place of Gd, and only the DFT relaxation tells the two apart. There Gd is trivalent, with its 4f electrons held in the core, so their levels are left out of the gap. Our DFT code has no PAW file of Eu, Gd or Yb with 4f in the core, so VASP calculated these cells. The undoped ones are our DFT code's.", "check_against_measurements": "This method missed its check: for six elements, differences between mean shifts were 0.32 V off, where 0.25 was allowed and predicting no change gives 0.44. That supports a large change's direction, and not its size. The other quantities are unchecked. Measured with Gd alone, in other stacks: about −0.35 V from a cap of unknown dose, though +0.11 V without the gate's silicon overlayer (Caraveo-Frescas et al., Applied Physics Letters, 2012). Measured with Y alone, in other stacks: −0.14 V for 0.1 nm of its oxide, and −0.22 V for 0.7 nm (Zheng et al., IEEE Transactions on Electron Devices, 2022).", "limits": "There is no silicon channel, gate metal or fixed charge, and the layer was put at the interface by hand. The potentials have no explicit long-range electrostatics. PET-MAD's energies favour large dipoles more than r²SCAN's do, so it probably exaggerates differences between layers. The slab's free faces can set its gap. The melt's height is fixed by an assumed volume for each oxide, which the added thickness mostly repeats.", "note": "This is one small glass. Its step scatters from glass to glass by 0.6 to 1.2 V, depending on the layer, so only the mean of many is a prediction. A state's shares are of its weight inside VASP's PAW spheres, and another division would give other shares.", "zero_of_the_shifts": "The blank only adds HfO₂ to HfO₂, which should shift nothing, yet its vacuum step lies 0.26 ± 0.05 V from that of the stack with no layer, for an unknown cause. So the zero of these shifts is unsure by about that much, and those from the blank were mostly more negative than the measured ones.", "threshold_shift_of_all_cells_V": {"mean": -0.5, "standard_error": 0.072, "cells": 128, "mean_from_the_stack_with_no_layer": -0.236}, "r2SCAN": {"vacuum_step_hafnia_less_silica_eV": -0.768, "slab_gap_eV": 4.073, "highest_filled_state_shares": {"O": 0.9, "Si": 0.01, "Hf": 0.03, "Y": 0.01, "Gd": 0.04}, "lowest_empty_state_shares": {"O": 0.15, "Si": 0.0, "Hf": 0.85, "Y": 0.0, "Gd": 0.0}, "threshold_shift_V": 0.221, "largest_force_left_eV_per_angstrom": 0.326, "dopants": {"Gd": {"effective_coordination_number": 5.19, "oxygen_bond_angstrom": 2.284, "share_of_its_oxygens_on_Si": 0.67, "share_of_its_oxygens_on_Hf": 0.44}, "Y": {"effective_coordination_number": 5.42, "oxygen_bond_angstrom": 2.257, "share_of_its_oxygens_on_Si": 0.57, "share_of_its_oxygens_on_Hf": 0.48}}, "Si_O_Si_bridges": 38, "oxygens_on_one_Si": 19, "O_O_bonds": 0}, "structure_from_the_learned_potentials": {"cell_angstrom": [10.5, 10.5, 29.0], "elements": "O O Si Si O O O O O Si O O O Si Si Si O O Si O Si O O Si O Si O Si O O O O O O O Si Si O Si O Si Si Si O O O Si Si O Si O O O O Si O O Si O O O O O O Si O O O O O Si O Hf O O O O Hf Hf Hf O O O O O Hf O Hf O Hf O O O O Hf Hf O O Hf O O O Hf Hf Hf O O O O Hf O O Hf O O Hf Hf O O O O O O O O Hf O Hf O O O O Hf O O O Hf Hf O Hf O O Hf O O Y O Gd O Y O O Gd O O O O O O Gd Gd O Y Y", "tags": "01011100010100111110101100111011011000000010000101000001101110110101001122121222111121212111222212121112122211222112112212211112111212212221121211111111111111111111", "positions_angstrom": [[4.548, 9.423, 6.15], [9.819, 3.404, 9.251], [1.286, 8.733, 8.759], [0.693, 2.598, 9.674], [3.354, 0.799, 10.43], [1.585, 3.727, 10.384], [8.358, 1.677, 8.32], [8.595, 7.397, 7.614], [8.01, 4.345, 7.426], [4.775, 6.861, 10.055], [7.079, 8.586, 5.661], [6.73, 8.971, 12.131], [4.397, 6.359, 8.537], [4.321, 5.8, 7.041], [2.763, 6.57, 14.604], [1.865, 0.287, 10.961], [8.709, 8.323, 10.154], [4.627, 5.608, 11.107], [8.368, 5.104, 11.032], [0.946, 1.65, 8.302], [9.352, 7.242, 9.056], [2.76, 8.645, 8.072], [5.874, 1.211, 9.534], [1.81, 2.658, 15.352], [8.089, 6.135, 5.434], [7.242, 4.876, 6.081], [9.276, 4.281, 12.052], [4.363, 1.838, 9.666], [3.22, 2.017, 14.724], [6.336, 0.711, 5.178], [4.02, 8.106, 10.678], [1.333, 6.899, 15.431], [6.229, 2.314, 7.218], [3.03, 7.798, 13.606], [2.147, 10.21, 12.433], [0.662, 1.818, 6.692], [0.393, 9.435, 6.084], [3.767, 2.085, 8.152], [6.037, 2.273, 5.62], [2.039, 2.406, 6.116], [8.977, 3.139, 7.889], [6.831, 1.205, 8.218], [7.398, 7.955, 11.082], [0.237, 0.528, 5.786], [6.647, 10.227, 7.597], [4.456, 2.57, 5.479], [3.451, 2.866, 6.735], [9.237, 6.764, 13.293], [1.895, 8.942, 5.643], [3.7, 0.415, 15.308], [9.952, 2.892, 6.607], [6.951, 3.549, 5.109], [3.434, 4.455, 7.017], [9.718, 8.455, 5.491], [8.378, 7.651, 6.026], [4.604, 3.081, 10.681], [8.046, 6.566, 11.995], [3.227, 8.516, 6.498], [8.033, 1.694, 14.194], [0.824, 3.551, 14.389], [0.935, 1.564, 16.067], [3.613, 6.975, 6.17], [2.811, 5.185, 13.735], [6.389, 7.225, 10.062], [6.135, 9.835, 6.1], [8.996, 5.799, 9.725], [0.512, 7.299, 8.936], [6.947, 4.367, 10.82], [0.296, 9.447, 7.698], [5.799, 5.492, 6.474], [5.423, 4.249, 11.461], [1.344, 9.508, 10.131], [1.437, 0.134, 22.362], [5.272, 8.888, 21.882], [9.935, 10.484, 14.42], [0.068, 0.138, 23.834], [1.061, 7.127, 20.126], [9.274, 1.884, 23.462], [1.436, 7.134, 22.36], [9.274, 8.882, 23.464], [6.116, 7.132, 20.172], [9.229, 3.59, 19.29], [4.091, 0.401, 19.704], [9.518, 1.288, 17.86], [5.317, 7.137, 23.841], [7.942, 0.0, 18.345], [8.128, 0.134, 23.89], [5.191, 5.223, 19.767], [2.548, 1.884, 22.078], [10.238, 5.395, 19.705], [6.573, 0.117, 20.191], [4.206, 3.32, 19.184], [0.069, 7.137, 23.835], [8.128, 3.635, 23.889], [4.021, 8.883, 23.466], [6.685, 7.134, 22.367], [6.464, 5.424, 18.252], [0.021, 5.39, 21.877], [2.584, 0.049, 18.363], [7.796, 1.884, 22.078], [1.181, 3.803, 20.22], [6.871, 1.966, 18.254], [7.659, 3.818, 17.671], [1.436, 3.634, 22.361], [5.199, 9.067, 19.742], [8.128, 7.133, 23.891], [5.317, 0.136, 23.839], [7.797, 5.385, 22.078], [7.951, 10.479, 16.298], [5.509, 1.893, 19.756], [7.799, 8.884, 22.078], [5.317, 3.636, 23.841], [4.02, 5.384, 23.467], [8.987, 3.42, 16.151], [3.461, 5.676, 18.913], [4.021, 1.883, 23.468], [9.446, 1.34, 15.782], [1.198, 9.072, 18.056], [0.022, 8.889, 21.878], [5.27, 5.389, 21.883], [2.466, 9.892, 15.224], [0.068, 3.636, 23.833], [2.876, 3.635, 23.889], [3.674, 8.66, 18.599], [3.804, 6.298, 15.838], [10.393, 1.814, 19.637], [6.452, 3.667, 20.308], [6.686, 0.133, 22.367], [9.235, 0.13, 19.995], [1.671, 1.932, 18.556], [8.935, 6.922, 20.123], [2.876, 0.134, 23.889], [7.705, 7.16, 18.618], [0.021, 1.889, 21.876], [2.55, 8.885, 22.074], [1.27, 0.042, 20.201], [9.273, 5.384, 23.463], [6.685, 3.635, 22.367], [5.27, 1.89, 21.883], [2.384, 3.849, 18.539], [3.894, 0.67, 16.911], [2.875, 7.134, 23.888], [10.478, 8.892, 19.717], [2.549, 5.385, 22.076], [9.031, 8.697, 18.264], [4.192, 9.211, 12.513], [5.623, 4.042, 13.075], [7.695, 3.736, 14.13], [8.89, 5.667, 14.435], [4.415, 4.212, 15.108], [6.401, 3.934, 15.954], [4.958, 10.445, 14.353], [0.936, 9.028, 14.008], [6.522, 8.863, 18.259], [9.008, 8.244, 13.809], [2.48, 3.746, 16.434], [0.708, 1.42, 10.843], [0.975, 5.342, 18.022], [0.232, 6.608, 12.71], [10.384, 5.178, 16.033], [1.067, 4.57, 12.346], [8.904, 5.718, 17.695], [7.662, 10.025, 14.151], [2.398, 7.185, 17.69]]}, "structure_after_r2SCAN": {"cell_angstrom": [10.5, 10.5, 29.0], "elements": "O O Si Si O O O O O Si O O O Si Si Si O O Si O Si O O Si O Si O Si O O O O O O O Si Si O Si O Si Si Si O O O Si Si O Si O O O O Si O O Si O O O O O O Si O O O O O Si O Hf O O O O Hf Hf Hf O O O O O Hf O Hf O Hf O O O O Hf Hf O O Hf O O O Hf Hf Hf O O O O Hf O O Hf O O Hf Hf O O O O O O O O Hf O Hf O O O O Hf O O O Hf Hf O Hf O O Hf O O Y O Gd O Y O O Gd O O O O O O Gd Gd O Y Y", "tags": "01011100010100111110101100111011011000000010000101000001101110110101001122121222111121212111222212121112122211222112112212211112111212212221121211111111111111111111", "positions_angstrom": [[4.548, 9.423, 6.15], [9.818, 3.388, 9.252], [1.286, 8.733, 8.759], [0.732, 2.622, 9.618], [3.4, 0.791, 10.444], [1.723, 3.778, 10.085], [8.358, 1.677, 8.32], [8.595, 7.397, 7.614], [8.01, 4.345, 7.426], [4.842, 6.892, 9.986], [7.079, 8.586, 5.661], [6.715, 8.961, 11.908], [4.397, 6.359, 8.537], [4.321, 5.8, 7.041], [3.019, 6.618, 14.317], [1.882, 0.321, 10.981], [8.766, 8.339, 10.099], [4.723, 5.66, 11.049], [8.429, 5.078, 10.88], [0.946, 1.65, 8.302], [9.378, 7.252, 9.014], [2.76, 8.645, 8.072], [5.881, 1.205, 9.536], [2.022, 2.542, 14.813], [8.089, 6.135, 5.434], [7.242, 4.876, 6.081], [9.385, 4.281, 11.858], [4.369, 1.839, 9.643], [3.52, 1.968, 14.338], [6.336, 0.711, 5.178], [4.087, 8.154, 10.55], [1.586, 6.942, 15.138], [6.229, 2.314, 7.218], [3.302, 7.958, 13.478], [2.241, 10.282, 12.453], [0.662, 1.818, 6.692], [0.393, 9.435, 6.084], [3.767, 2.085, 8.152], [6.037, 2.273, 5.62], [2.039, 2.406, 6.116], [8.977, 3.139, 7.889], [6.831, 1.205, 8.218], [7.442, 7.91, 10.952], [0.237, 0.528, 5.786], [6.647, 10.227, 7.597], [4.456, 2.57, 5.479], [3.451, 2.866, 6.735], [9.313, 6.821, 13.112], [1.895, 8.942, 5.643], [4.199, 0.568, 15.128], [9.952, 2.892, 6.607], [6.951, 3.549, 5.109], [3.434, 4.455, 7.017], [9.718, 8.455, 5.491], [8.378, 7.651, 6.026], [4.608, 3.136, 10.572], [8.069, 6.527, 11.845], [3.227, 8.516, 6.498], [8.219, 1.693, 13.717], [1.056, 3.433, 13.842], [1.154, 1.359, 15.4], [3.613, 6.975, 6.17], [2.97, 5.279, 13.403], [6.455, 7.207, 9.898], [6.135, 9.835, 6.1], [9.032, 5.788, 9.588], [0.512, 7.299, 8.936], [7.009, 4.331, 10.663], [0.296, 9.447, 7.698], [5.799, 5.492, 6.474], [5.486, 4.269, 11.313], [1.363, 9.559, 10.115], [1.646, 0.044, 21.689], [5.481, 8.799, 21.21], [10.039, 10.43, 13.909], [0.277, 0.048, 23.162], [1.302, 7.07, 19.452], [9.483, 1.794, 22.789], [1.645, 7.045, 21.688], [9.483, 8.793, 22.792], [6.361, 7.063, 19.541], [9.463, 3.478, 18.756], [4.277, 0.284, 19.132], [9.785, 1.179, 17.293], [5.526, 7.048, 23.168], [8.151, -0.065, 17.796], [8.338, 0.044, 23.218], [5.435, 5.145, 19.137], [2.758, 1.794, 21.406], [10.406, 5.308, 19.102], [6.77, 0.036, 19.548], [4.481, 3.286, 18.458], [0.278, 7.047, 23.163], [8.337, 3.545, 23.216], [4.23, 8.793, 22.793], [6.894, 7.045, 21.694], [6.717, 5.4, 17.652], [0.23, 5.3, 21.205], [2.838, -0.041, 17.662], [8.006, 1.795, 21.406], [1.384, 3.659, 19.612], [7.163, 1.863, 17.711], [7.89, 3.736, 17.244], [1.645, 3.545, 21.688], [5.413, 8.999, 19.114], [8.337, 7.044, 23.219], [5.526, 0.046, 23.167], [8.006, 5.296, 21.405], [8.1, 10.508, 15.791], [5.656, 1.78, 19.046], [8.008, 8.794, 21.406], [5.526, 3.546, 23.168], [4.23, 5.294, 22.794], [9.204, 3.342, 15.702], [3.651, 5.577, 18.462], [4.23, 1.793, 22.795], [9.604, 1.305, 15.253], [1.36, 9.024, 17.401], [0.231, 8.799, 21.206], [5.48, 5.299, 21.211], [3.006, 9.986, 15.47], [0.277, 3.546, 23.161], [3.085, 3.545, 23.216], [3.894, 8.626, 17.961], [4.045, 6.241, 15.53], [10.664, 1.694, 19.025], [6.67, 3.566, 19.626], [6.895, 0.044, 21.695], [9.453, 0.035, 19.412], [1.92, 1.835, 17.916], [9.18, 6.914, 19.518], [3.086, 0.044, 23.217], [7.933, 7.109, 18.022], [0.23, 1.799, 21.204], [2.759, 8.795, 21.402], [1.487, -0.047, 19.534], [9.482, 5.294, 22.79], [6.894, 3.545, 21.694], [5.479, 1.8, 21.21], [2.603, 3.746, 18.013], [4.493, 1.031, 16.646], [3.084, 7.044, 23.216], [10.66, 8.828, 19.076], [2.758, 5.295, 21.404], [9.241, 8.637, 17.62], [4.347, 9.363, 12.265], [5.698, 4.017, 12.894], [7.857, 3.734, 13.747], [9.052, 5.65, 14.194], [4.619, 4.184, 14.86], [6.59, 3.806, 15.596], [5.29, 10.493, 14.066], [1.245, 9.202, 14.208], [6.742, 8.797, 17.648], [8.891, 8.214, 13.686], [2.54, 3.675, 15.922], [0.793, 1.517, 10.851], [1.208, 5.214, 17.532], [0.28, 6.716, 12.462], [10.703, 5.042, 15.554], [1.242, 4.728, 12.007], [9.184, 5.602, 17.252], [7.723, 10.064, 13.722], [2.538, 7.102, 17.349]]}, "run_times": ["melt and quench of 2 cells with the learned potential PET-MAD, 64 runs (164 atoms): 1,919 to 4,267 s each on 4 vCPUs (AMD EPYC, Intel Xeon).", "r²SCAN relaxation in VASP, 128 runs (164 atoms): 941 to 3,904 s each on 16 vCPUs (AMD EPYC, Intel Xeon).", "HSE06 single point in VASP, 4 runs (164 atoms): 1,253 to 2,311 s each on 16 vCPUs (AMD EPYC, Intel Xeon)."]}